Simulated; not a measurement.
{"formula": "K2CaMnI6", "space_group": "R-3", "property": "magnetic ground state among collinear orders", "method": {"name": "r²SCAN+U+rVV10 (U = 1.7 eV on Mn)", "program": "dft", "known_error": "On oxides and halides with a U in our tests, it told rightly whether a magnet has a net moment or is an antiferromagnet in 158 of 184, missed measured ordered moments by 0.3 μB on average, and gave an order to 10 of 11 that really have none. Its competing phases and elements may have used any of our builds. Put on one zero, their energies agreed within 0.13 meV per atom in nine of ten, but about one magnetic run in fifty ended in another state."}, "notes": ["The moments are spins alone, and a site's is that within a sphere whose radius is about 0.4 of its atom's shortest bond.", "The values with spin–orbit coupling rest on a further run, with no atom moved and the spins started along c. All the others leave it out.", "In our tests on five chlorides and bromides, the gap in r²SCAN with a U was up to 1.5 eV too narrow.", "With spin–orbit coupling a gap in r²SCAN+U+rVV10 is usually too narrow, so it needn't be nearer the real one than the gap without."], "caution": "Some of these results are doubtful; see the notes after them.", "structure": {"cell": {"a": 8.294, "c": 20.003}, "sites": [["K", "6c", 0, 0, 0.2787], ["Ca", "3a", 0, 0, 0], ["Mn", "3b", 0, 0, 0.5], ["I", "18f", 0.0137, 0.4165, 0.2484]], "relaxed_in": "r²SCAN+U+rVV10 (U = 1.7 eV on Mn)", "starting_structure": "a calculated one from the Alexandria database"}, "values": {"magnetic_order": "antiferromagnetic", "kind_of_order_is_decided_in_this_method": true, "net_moment_μB_per_formula_unit": 0.0, "site_moments_μB": {"Mn": [4.63, -4.63]}, "with_spin_orbit": {"sizes_of_spin_moments_μB": {"Mn": 4.63}}, "without_it_on_the_same_k_points": {"sizes_of_spin_moments_μB": {"Mn": 4.63}}, "list_of_orders": [{"order": "the ground state's order (spins opposed in all of the Mn–Mn pairs at 8.21 Å)", "energy_meV_per_magnetic_atom": -1.2}, {"order": "spins opposed in 1/3 of the Mn–Mn pairs at 8.21 Å", "energy_meV_per_magnetic_atom": -0.9}, {"order": "spins opposed in 2/3 of the Mn–Mn pairs at 8.21 Å", "energy_meV_per_magnetic_atom": -0.6}, {"order": "parallel spins", "energy_meV_per_magnetic_atom": 0}]}, "ground_state": {"method": "r²SCAN+U+rVV10", "program": "dft", "energy_above_hull_meV_per_atom": 51}, "notes_on_the_results": {"notes": ["By their coarse meshes of k-points, the list's energies can be several meV off.", "Spins are opposed in all of the Mn–Mn pairs at 8.21 Å and in none at 8.29 Å. The spins form alternating (001) layers, 6.7 Å apart. With its spins parallel, the net moment is 5.00 μB per formula unit, which counts the spin outside the spheres too. The spins lie 8.2 Å or more apart and hardly couple, so they would be paramagnetic at all but the lowest temperatures.", "This is the lowest state found from four collinear starts. The list's distances and energies, per Mn, are from rougher runs with fewer k-points, on the structure relaxed from parallel spins. With the full k-points, and relaxed only where that promised a gain, this state lies 0.9 meV per Mn below parallel spins. Relaxing this order promised next to no gain, so its structure is the one to which the parallel start relaxed.", "The ground state's band edges weren't searched for again with spin–orbit coupling, so its gap with that may be too wide."]}}